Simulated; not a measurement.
{"formula": "CsClO2", "space_group": "Cmcm", "property": "band gap under pressure", "method": {"name": "r²SCAN, from cells of slightly less and more volume with the shape and atoms relaxed, at 0 K", "program": "dft", "known_error": "In our tests of r²SCAN on nine mostly stiff crystals without moments, the gap's dE/d ln V was on average 1.0 eV from the measured one and its dE/dP 7 meV per GPa, though a soft crystal's error per GPa can be many times that."}, "notes": ["The remaining notes are on the crystal's structure and ground state.", "The gap in r²SCAN is typically 20 to 30% too narrow, by our tests."], "caution": "Some of these results are doubtful; see the notes after them.", "values": {"gap_slope_with_pressure_meV_per_GPa": -78.5, "gap_slope_with_log_volume_eV": 1.25, "least_direct_gap_slope_with_log_volume_eV": 0.84, "hydrostatic_bulk_modulus_GPa": 15.9}, "structure": {"cell": {"a": 6.571, "b": 6.642, "c": 8.469}, "sites": [["Cs", "4a", 0, 0, 0], ["Cl", "4c", 0, 0.4667, 0.25], ["O", "8g", 0.1951, 0.3298, 0.25]], "relaxed_in": "r²SCAN", "starting_structure": "a calculated one from the Materials Project"}, "ground_state": {"method": "r²SCAN", "program": "dft", "energy_above_hull_meV_per_atom": 358, "band_gap_eV": 2.85, "magnetic_order": "none"}, "notes_on_the_results": {"notes": ["With 2% less and more volume (steps of 0.02 in ln V), and the shape and atoms relaxed, the pressure changes by +0.34 and −0.30 GPa, which is a bulk modulus of 15.9 GPa. Each 1% of volume changes a by 0.04%, b by 0.67% and c by 0.30%.", "The r²SCAN gap changes by −25 meV when squeezed and by +25 meV when stretched, so dE/d ln V is 1.25 eV and dE/dP is −78.5 meV per GPa.", "The least direct gap changes by −17 meV when squeezed and by +16 meV when stretched, so its dE/d ln V is 0.84 eV and its dE/dP is −52.7 meV per GPa.", "A slope of under 1 eV in the volume is within the method's error, so even its sign is unsure."]}, "run_times": {"this_property": ["r²SCAN relaxation in a fixed cell, 8 runs (8 atoms, 192 k-points): from 4 s (1 step) to 11 s (4 steps) on 16 vCPUs, summing to 58 s.", "r²SCAN single point with band energies, 3 runs (8 atoms, 75 k-points): from 6 s (bands at 41 k-points) to 6 s (bands at 42 k-points) on 4 vCPUs (Intel Xeon), summing to 18 s.", "Together these used 17 vCPU-minutes."]}}